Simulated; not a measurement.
{"formula": "Sr2SiO4", "space_group": "P2_1/m", "property": "band gap under pressure", "method": {"name": "r²SCAN, from cells of slightly less and more volume with the shape and atoms relaxed, at 0 K", "program": "dft", "known_error": "In our tests of r²SCAN on nine mostly stiff crystals without moments, the gap's dE/d ln V was on average 1.0 eV from the measured one and its dE/dP 7 meV per GPa, though a soft crystal's error per GPa can be many times that."}, "notes": ["The remaining notes are on the crystal's structure and ground state.", "The gap in r²SCAN is typically 20 to 30% too narrow, by our tests."], "caution": "The crystal's structure or ground state is in some doubt; see the notes after the results.", "values": {"gap_slope_with_pressure_meV_per_GPa": 107, "gap_slope_with_log_volume_eV": -6.8, "least_direct_gap_slope_with_log_volume_eV": -7.16, "hydrostatic_bulk_modulus_GPa": 63.8}, "structure": {"cell": {"a": 5.542, "b": 5.695, "c": 6.951, "beta": 109.13}, "sites": [["Sr", "2e", 0.1879, 0.25, 0.027], ["Sr", "2e", 0.2982, 0.25, 0.5721], ["Si", "2e", 0.7625, 0.25, 0.2073], ["O", "2e", 0.5642, 0.25, 0.3374], ["O", "2e", 0.6141, 0.25, 0.9604], ["O", "4f", 0.0461, 0.5232, 0.7361]], "relaxed_in": "r²SCAN", "starting_structure": "a calculated one from the Alexandria database"}, "ground_state": {"method": "r²SCAN", "program": "dft", "energy_above_hull_meV_per_atom": 72, "band_gap_eV": 5.26, "magnetic_order": "none"}, "notes_on_the_results": {"notes": ["With 2% less and more volume (steps of 0.02 in ln V), and the shape and atoms relaxed, the pressure changes by +1.32 and −1.23 GPa, which is a bulk modulus of 63.8 GPa. Each 1% of volume changes a by 0.37%, b by 0.43% and c by 0.11%, and the angles too.", "The r²SCAN gap changes by +136 meV when squeezed and by −136 meV when stretched, so dE/d ln V is −6.80 eV and dE/dP is 106.6 meV per GPa.", "The least direct gap changes by +144 meV when squeezed and by −142 meV when stretched, so its dE/d ln V is −7.16 eV and its dE/dP is 112.2 meV per GPa.", "The remaining notes are on the crystal's structure and ground state.", "The crystal lies 72 meV per atom above another structure of this formula, one from the Materials Project in space group P2_1/c."]}, "run_times": {"this_property": ["r²SCAN relaxation in a fixed cell, 7 runs (14 atoms, 200 k-points): from 9 s (2 steps) to 19 s (5 steps) on 16 vCPUs (AMD EPYC), summing to 1.7 min.", "r²SCAN single point with band energies, 2 runs (14 atoms, 48 k-points, bands at 56 k-points): 14 s each on 4 vCPUs (AMD EPYC).", "r²SCAN single point with band energies (14 atoms, 48 k-points, bands at 69 k-points): 8 s on 16 vCPUs (AMD EPYC).", "Together these used 31 vCPU-minutes."]}}